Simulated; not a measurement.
{"formula": "RbMg4Bi2As", "space_group": "P4/mmm", "property": "Bader charges", "method": {"name": "r²SCAN+rVV10, with Bader's analysis of the density", "program": "our DFT code", "known_error": "In our tests on over 100 crystals, our DFT code's and VASP's mean charges of an element differed by 0.01 e in the median, and by about 0.3 e at most, in perchlorates, where our DFT code's match a calculation with all the electrons."}, "notes": ["A Bader charge is not an oxidation state: in a salt it's usually smaller, and in an alloy it also counts how the atoms share the space.", "Our own script averages the atoms' charges, and gives any maximum of the density on a bond between two like atoms of a non-metal or metalloid to those atoms.", "The values leave out spin–orbit coupling.", "The remaining notes are on the crystal's structure and ground state.", "The ground state's two gaps alone don't show whether spin–orbit coupling has inverted the bands.", "Without spin–orbit coupling, the gap in r²SCAN+rVV10 of a compound of Pb, Bi or Po can be far wider than the real one, as it is in PbTe and Bi₂Te₃.", "With spin–orbit coupling a gap in r²SCAN+rVV10 is usually too narrow, unless the bands are inverted, so it needn't be nearer the real one than the gap without."], "structure": {"cell": {"a": 4.636, "c": 10.965}, "sites": [["Rb", "1a", 0, 0, 0], ["Mg", "4i", 0, 0.5, 0.3476], ["Bi", "2h", 0.5, 0.5, 0.1953], ["As", "1b", 0, 0, 0.5]], "relaxed_in": "r²SCAN+rVV10", "starting_structure": "a calculated one from the Open Quantum Materials Database"}, "values": {"mean_charges_e": {"Rb": 0.78, "Mg": 1.53, "Bi": -2.17, "As": -2.57}, "mean_basin_volumes_Å3": {"Rb": 30.8, "Mg": 7.9, "Bi": 62.3, "As": 48.9}}, "ground_state": {"method": "r²SCAN+rVV10", "program": "our DFT code", "energy_above_hull_meV_per_atom": 19, "magnetic_order": "none"}, "run_times": {"this_property": ["Our DFT code, r²SCAN+rVV10 single point with Bader charges (8 atoms, 192 k-points): 19 s on 4 vCPUs (Intel Xeon)."]}}